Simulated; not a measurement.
{"formula": "CaPd2In4", "space_group": "Pnma", "property": "electric field gradients and quadrupole couplings", "method": {"name": "r²SCAN", "program": "our DFT code", "known_error": "In our tests on 74 crystals, 83 quadrupole couplings of various elements lay typically 10% from the measured ones, and within 25% four times in five, though small ones can be far off."}, "notes": ["The gradients are for atoms at rest. Vzz is the tensor's principal value of largest size. A coupling is the size of eQVzz/h, for the isotope's tabulated quadrupole moment Q (Stone, IAEA, INDC(NDS)-0833, 2021). A site's number counts its element's sites in the structure's order.", "Spin–orbit coupling is left out, which can move the gradients at and beside In. In our tests it moved some heavy elements' by next to nothing, and Bi's in Bi₂Se₃ by over half."], "caution": "Some of these results are doubtful; see the notes after them.", "values": {"sites": {"Ca": {"Vzz_1e21_V_per_m2": 1.84, "asymmetry": 0.45, "isotope": "43Ca", "quadrupole_coupling_size_MHz": 1.81, "highest_NQR_line_MHz": 0.38}, "Pd1": {"Vzz_1e21_V_per_m2": -1.91, "asymmetry": 0.86, "isotope": "105Pd", "quadrupole_coupling_size_MHz": 30.5, "highest_NQR_line_MHz": 8.26}, "Pd2": {"Vzz_1e21_V_per_m2": 2.55, "asymmetry": 0.91, "isotope": "105Pd", "quadrupole_coupling_size_MHz": 40.7, "highest_NQR_line_MHz": 10.9}, "In1": {"Vzz_1e21_V_per_m2": -6.5, "asymmetry": 0.66, "Vzz_axis": "at 21° to its shortest bond (to Pd)", "isotope": "115In", "quadrupole_coupling_size_MHz": 121, "highest_NQR_line_MHz": 19.5}, "In2": {"Vzz_1e21_V_per_m2": 5.15, "asymmetry": 0.74, "Vzz_axis": "at 29° to its shortest bond (to Pd)", "isotope": "115In", "quadrupole_coupling_size_MHz": 96.1, "highest_NQR_line_MHz": 15.3}, "In3": {"Vzz_1e21_V_per_m2": -4.36, "asymmetry": 0.07, "Vzz_axis": "at 74° to its shortest bond (to Pd)", "isotope": "115In", "quadrupole_coupling_size_MHz": 81.3, "highest_NQR_line_MHz": 13.6}, "In4": {"Vzz_1e21_V_per_m2": 7.9, "asymmetry": 0.59, "Vzz_axis": "at 81° to its shortest bond (to Pd)", "isotope": "115In", "quadrupole_coupling_size_MHz": 147, "highest_NQR_line_MHz": 23.9}}}, "structure": {"cell": {"a": 18.293, "b": 4.544, "c": 7.311}, "sites": [["Ca", "4c", 0.1425, 0.25, 0.0406], ["Pd", "4c", 0.2172, 0.25, 0.5496], ["Pd", "4c", 0.4608, 0.25, 0.752], ["In", "4c", 0.0689, 0.25, 0.4874], ["In", "4c", 0.3084, 0.25, 0.2505], ["In", "4c", 0.3136, 0.25, 0.8404], ["In", "4c", 0.4654, 0.25, 0.3611]], "relaxed_in": "r²SCAN", "starting_structure": "a calculated one from the Alexandria database"}, "ground_state": {"method": "r²SCAN", "program": "our DFT code", "energy_above_hull_meV_per_atom": 28, "magnetic_order": "none"}, "notes_on_the_results": {"notes": ["At In2, a coarser mesh of k-points changes the gradient by 7%.", "By Löwdin's projections, In1's p orbital along the axis of Vzz holds 0.69 electrons, and the two across it 0.61 each on average; In2's p orbital along the axis of Vzz holds 0.66 electrons, and the two across it 0.74 each on average; In4's p orbital along the axis of Vzz holds 0.62 electrons, and the two across it 0.73 each on average. These counts move charge from anions to cations, so they compare only between sites with like neighbours, and to about 0.03 electron. In our tests an imbalance of under 0.2 electron followed the gradient poorly.", "The gradient at Pd1 and Pd2 is what is left of large parts that cancel. In our repeats of gradients over 0.3 × 10²¹ V/m² that passed our other checks, our DFT code's and VASP's sizes differed by over a quarter at 3 of 36 sites of Pd and 12 of 55 of Pt.", "At Ca, Pd1 and Pd2, a coarser mesh of k-points may change the gradient by up to a quarter, or by 0.04 × 10²¹ V/m² where it is small.", "Where the asymmetry is near 1, Vzz's sign and axis say little."]}, "run_times": {"this_property": ["Our DFT code, r²SCAN single point with electric field gradients, 2 runs (28 atoms): 41 s (160 k-points) and 48 s (100 k-points) on 16 vCPUs (Intel Xeon).", "Our DFT code, r²SCAN single point (28 atoms, 140 k-points): 85 s on 16 vCPUs (Intel Xeon).", "Together these used 46 vCPU-minutes."]}}